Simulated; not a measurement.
{"formula": "V3As2O9", "space_group": "P4bm", "property": "lattice thermal conductivity", "of": {"temperature_K": 600}, "method": {"name": "the phonons' Boltzmann equation with three-phonon, four-phonon and isotope scattering but none by spins, and wave-like tunnelling between branches, on forces from r²SCAN+U+rVV10", "program": "The DFT code, phono3py 4.13 and FourPhonon 1.3, with our own scripts for the force constants", "known_error": "In our test of r²SCAN near 300 K on 44 crystals that are bonded in three dimensions, it lay typically 13% above single crystals' measured values and 50% above polycrystals', and one in ten was off by a factor of 2. None of those was a metal or a magnet, or held hydrogen."}, "notes": ["The crystal is taken as perfectly ordered, and any mixing of its elements on one kind of site, as in a solid solution, would usually lower the conductivity, and greatly if their masses differ widely.", "The conductivity is a mean over directions, for the perfect lattice as it is at 0 K, whether or not that survives to this temperature.", "The force constants were fitted to the forces in 26 randomly displaced supercells, with Born charges found by perturbation theory with PBEsol+U, on the crystal as relaxed in that, with a U of 2.4 eV on V.", "The strongest bonds set the cubic forces' share, which says little of a loosely held atom.", "The carriers' medians are weighted by the heat that each mode carries, and that of the free path needn't be the product of the other two. These medians follow whichever modes still carry the heat, so more scattering can raise them.", "The carriers' speed along a direction is only its part that way, and the figures that name no direction are of the mean.", "Branches are counted from the lowest at each wavevector.", "The phonons' mesh has 225 wavevectors, and a listed mode's share of the heat is that of all its equivalent wavevectors together. The modes nearest Γ also stand for the longer waves that the mesh misses, so their shares, and those of the lowest frequencies, depend on the mesh.", "Tunnelling between branches is in the conductivity, and is left out of the shares of the heat and of the medians.", "The grains' walls are taken to scatter every phonon. The values by axis within one grain have the bulk crystal's tunnelling.", "An element's sites are numbered in the order in which the structure lists them.", "The heat capacity and the diffusivity too are the vibrations' alone.", "Wavevectors q are in the reciprocal axes of the conventional cell.", "The remaining notes are on the crystal's structure and ground state.", "r²SCAN+U+rVV10 can choose the wrong magnetic order, or give one to a crystal that really has none.", "A U can give moments to a compound with one d electron that really has none, as it does the metal SrVO₃, and VO₂, whose ions really pair."], "caution": "The crystal's structure or ground state is in some doubt; see the notes after the results.", "values": {"conductivity_W_per_m_K": 3.7, "conductivity_by_axis_W_per_m_K": {"a": 4.4, "b": 4.4, "c": 2.2}, "isotopically_pure_conductivity_W_per_m_K": 3.7, "conductivity_in_100_nm_grains_W_per_m_K": 2.8, "conductivity_by_axis_within_one_100_nm_grain_W_per_m_K": {"a": 3.2, "b": 3.2, "c": 1.9}, "frequency_below_which_heat_is_carried_in_100_nm_grains_cm-1": {"50%": 72, "90%": 374}, "percent_of_heat_by_the_lowest_three_branches_in_100_nm_grains": 59, "lattice_thermal_diffusivity_mm2_per_s": 1.2, "isochoric_heat_capacity_MJ_per_m3_K": 3.08, "heat_carriers": {"median_free_path_nm": 29, "median_speed_km_per_s": 3.5, "median_lifetime_ps": 6.4, "percent_of_heat_capacity_that_carries_half_the_heat": 0.41}, "heat_carriers_along_the_best_direction": {"median_speed_km_per_s": 3.2, "median_lifetime_ps": 7.7, "percent_of_heat_capacity_that_carries_half_the_heat": 0.17}, "heat_carriers_along_the_worst_direction": {"median_speed_km_per_s": 1.8, "median_lifetime_ps": 2.6, "percent_of_heat_capacity_that_carries_half_the_heat": 0.91}, "frequency_below_which_heat_is_carried_cm-1": {"50%": 65, "90%": 256}, "percent_of_heat_by_frequency_cm-1": {"0 to 100": 78, "100 to 200": 10, "200 to 300": 2, "300 to 400": 2, "400 to 500": 1, "500 to 600": 1, "600 to 700": 1, "over 700": 4}, "percent_of_heat_by_branch": {"1": 16, "2": 28, "3": 27, "4": 4, "5": 3, "6": 1, "7 to 84": 22}, "modes_that_carry_the_most_heat": [{"branch": 2, "at": "q = (1/5, 0, 0)", "equivalent_wavevectors": 4, "frequency_cm-1": 34, "speed_km_per_s": 4.5, "lifetime_ps": 34, "percent_of_heat": 8.3}, {"branch": 3, "at": "q = (1/5, 0, 0)", "equivalent_wavevectors": 4, "frequency_cm-1": 49, "speed_km_per_s": 6.4, "lifetime_ps": 17, "percent_of_heat": 8.3}, {"branch": 3, "at": "q = (1/5, 0, 1/9)", "equivalent_wavevectors": 8, "frequency_cm-1": 65, "speed_km_per_s": 5.6, "lifetime_ps": 6.4, "percent_of_heat": 4.7}, {"branch": 2, "at": "q = (1/5, 0, 1/9)", "equivalent_wavevectors": 8, "frequency_cm-1": 43, "speed_km_per_s": 4.0, "lifetime_ps": 13, "percent_of_heat": 4.7}, {"branch": 2, "at": "q = (1/5, 1/5, 0)", "equivalent_wavevectors": 4, "frequency_cm-1": 41, "speed_km_per_s": 3.8, "lifetime_ps": 30, "percent_of_heat": 4.5}, {"branch": 1, "at": "q = (1/5, 0, 0)", "equivalent_wavevectors": 4, "frequency_cm-1": 24, "speed_km_per_s": 3.3, "lifetime_ps": 33, "percent_of_heat": 4.2}, {"branch": 3, "at": "q = (1/5, 1/5, 0)", "equivalent_wavevectors": 4, "frequency_cm-1": 73, "speed_km_per_s": 6.4, "lifetime_ps": 7.8, "percent_of_heat": 3.4}, {"branch": 3, "at": "q = (2/5, 1/5, 1/9)", "equivalent_wavevectors": 16, "frequency_cm-1": 72, "speed_km_per_s": 3.6, "lifetime_ps": 6.3, "percent_of_heat": 2.8}], "heat_capacity_weighted_anharmonic_linewidth_percent_of_frequency": 3.1, "cubic_forces_at_classical_thermal_displacements_percent_of_harmonic": 21, "four_phonon_percent_of_heat_carrying_phonons_scattering": 12, "tunnelling_percent_of_conductivity": 17}, "structure": {"cell": {"a": 9.048, "c": 4.178}, "sites": [["V", "2a", 0, 0, 0], ["V", "4c", 0.1136, 0.6136, 0.061], ["As", "4c", 0.298, 0.798, 0.6941], ["O", "2a", 0, 0, 0.3847], ["O", "4c", 0.1182, 0.6182, 0.4488], ["O", "4c", 0.4031, 0.9031, 0.9775], ["O", "8d", 0.1245, 0.8207, 0.9101]], "relaxed_in": "r²SCAN+U+rVV10 (U = 1 eV on V)", "starting_structure": "a calculated one from the Materials Project"}, "ground_state": {"method": "r²SCAN+U+rVV10", "program": "dft", "energy_above_hull_meV_per_atom": 28, "magnetic_order": "antiferromagnetic", "kind_of_order_is_decided_in_this_method": false}, "notes_on_the_results": {"notes": ["The forces are those of the antiferromagnetic state that was calculated, at 0 K. Its spins or orbitals then have less symmetry than the crystal, so the fit averages the force constants over their domains, and misses the harmonic forces by 0.5%. Heat that the spins carry is left out, and so is their scattering of phonons. That scattering would lower the lattice's part, above all where the spins are disordered. In our test at 300 K, MnF₂, MnO and MnTe, and NiO and Fe₂O₃ with a U, came out at 0.7 to 1.4 times their measured conductivities, but Cr₂O₃ at 3.4 times.", "The conductivity would be 19% higher without four-phonon scattering, and unchanged in the relaxation-time approximation.", "Our own correction for the longest sound waves, which phono3py's mesh samples poorly, gives 15% of the conductivity.", "Tunnelling isn't calculated again for the mean values without four-phonon scattering, with one isotope of each element and in grains, but is held at 0.63 W/(m K).", "By the fitted force constants, the lowest optical mode at Γ is 103 cm⁻¹, with 38% of its kinetic energy on V (38% on V2), 36% on O (15% on O2 and 11% on O3) and 26% on As; and the lowest mode of the waves that double the cell, at X, is 59 cm⁻¹, moving the atoms mostly along c, with 35% of its kinetic energy on As, 33% on V (22% on V2 and 10% on V1) and 32% on O (14% on O4).", "A separate calculation of its harmonic spectrum, by frozen waves, found no imaginary mode at its own wavevectors.", "The remaining notes are on the crystal's structure and ground state.", "The crystal lies 28 meV per atom above another structure of this formula, one from the Materials Project in space group Cm.", "The magnetic order is undecided, since the lowest states are too close to rank with confidence."]}, "run_times": {"this_property": ["Drawing of randomly displaced supercells: 5 s on 4 vCPUs (AMD EPYC).", "r²SCAN+U+rVV10 single point, 30 runs (spin-polarised): from 68 s (168 atoms, 2 k-points) to 4.3 min (280 atoms, 2 k-points) on 16 vCPUs (AMD EPYC), summing to 75 min.", "PBEsol+U single point, 2 runs (56 atoms, 12 k-points, spin-polarised): 20 to 29 s each on 16 vCPUs (AMD EPYC).", "PBEsol+U search for the lowest filling of the orbitals (56 atoms, 6 k-points, spin-polarised, light settings): 65 s on 4 vCPUs (AMD EPYC).", "PBEsol+U relaxation, 3 runs (56 atoms, spin-polarised): from 39 s (12 k-points, 4 steps) to 86 s (64 k-points, 2 steps) on 16 vCPUs (AMD EPYC), summing to 3.1 min.", "PBEsol+U single point with band energies, 3 runs (56 atoms, 64 k-points, spin-polarised): from 1.9 min (bands at 27 k-points) to 3.8 min (bands at 38 k-points) on 16 vCPUs (AMD EPYC), summing to 7.7 min.", "PBEsol+U DFPT permittivity and Born charges with their ground state (56 atoms, 24 k-points, 64-point k-mesh for the field's response in a reduced basis, spin-polarised): 19 min on 32 vCPUs (AMD EPYC).", "phono3py and FourPhonon, phonon Boltzmann transport with three-phonon scattering and randomly sampled four-phonon processes, after a fit of force constants to given forces (28 atoms, 225 three-phonon q-points): 4.1 min on 16 vCPUs (Intel Xeon).", "Together these used 34 vCPU-hours."]}}